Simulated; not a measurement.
{"formula": "Ni2PtAl3", "space_group": "P4/mmm", "property": "relaxed structure and formation energy", "method": {"name": "r²SCAN", "program": "our DFT code", "known_error": "On alloys and other crystals with few anions or none in our tests, it missed measured formation enthalpies by 0.05 eV per atom and volumes by 1.5% on average. Its competing phases and elements may have used any of our builds. Put on one zero, their energies agreed within 0.13 meV per atom in nine of ten, but about one magnetic run in fifty ended in another state."}, "notes": ["A learned potential took the relaxation's first steps, and DFT finished it. No distortion of lower symmetry was looked for, except any that an order of spins or orbitals brings, so the crystal may be unstable against one.", "The values with spin–orbit coupling rest on a further run, with no atom moved. All the others leave it out. In our tests on six compounds, our DFT code and VASP differed by 0.01 eV per atom on average in the coupling's effect on the formation energy.", "The hull is built from a list of measured and predicted phases of these elements, in the same method. Most of those were relaxed by a learned potential and then loosely by DFT, which in a few left the potential's cell as it was.", "In our tests the cohesive energies of 22 transition metals missed by 0.4 eV per atom on average, and a compound carries its elements' errors in proportion.", "The states at the Fermi level are averaged over about 0.1 eV.", "A label such as Al1 counts that element's sites, in the structure's order.", "The formation energy is relative to ferromagnetic fcc Ni, fcc Pt and fcc Al.", "The relaxed crystal is itself among the listed phases, one from the Materials Project."], "caution": "Some of these results are doubtful; see the notes after them.", "values": {"formation_energy_eV_per_atom": -0.773, "energy_above_hull_meV_per_atom": 48, "cohesive_energy_eV_per_atom": 5.07, "band_gap_eV": 0.0, "states_at_fermi_level_per_eV_per_atom": 0.36, "unenhanced_sommerfeld_coefficient_mJ_per_K2_per_mol_of_atoms": 0.84, "density_g_per_cm3": 8.62, "volume_Å3_per_atom": 12.63, "magnetic_order": "none", "formation_energy_with_spin_orbit_eV_per_atom": -0.761, "band_gap_with_spin_orbit_eV": 0.0, "states_at_fermi_level_with_spin_orbit_per_eV_per_atom": 0.36, "dimensions_of_bonding": 3, "is_polar": false, "nearest_neighbours_Å": {"Ni–Al": 2.48, "Pt–Al": 2.64}, "neighbours": {"Ni": "8 Al (4 at 2.48 and 4 at 2.51 Å), 5 Ni (1 at 2.82 and 4 at 2.93 Å) and 1 Pt at 3.01 Å", "Pt": "8 Al at 2.64 Å, 4 Pt at 2.93 Å and 2 Ni at 3.01 Å", "Al1": "8 Ni at 2.51 Å and 6 Al (2 at 2.78 and 4 at 2.93 Å)", "Al2": "4 Ni at 2.48 Å, 4 Pt at 2.64 Å and 5 Al (1 at 2.78 and 4 at 2.93 Å)"}, "lowest_mixture_of_other_formulas": [{"formula": "NiAl", "space_group": "Pm-3m", "share_of_atoms": 0.667, "formation_energy_eV_per_atom": -0.676, "structure_is_from": "the Materials Project"}, {"formula": "PtAl", "space_group": "P2_13", "share_of_atoms": 0.333, "formation_energy_eV_per_atom": -1.11, "structure_is_from": "the Materials Project"}], "energy_above_that_mixture_meV_per_atom": 48}, "structure": {"cell": {"a": 2.929, "c": 8.834}, "sites": [["Ni", "2g", 0, 0, 0.3405], ["Pt", "1a", 0, 0, 0], ["Al", "1d", 0.5, 0.5, 0.5], ["Al", "2h", 0.5, 0.5, 0.1851]], "relaxed_in": "r²SCAN", "before_relaxation": {"source": "a calculated one from the Materials Project", "space_group": "P4/mmm", "cell": {"a": 2.966, "c": 8.868}, "sites": [["Ni", "2g", 0, 0, 0.3343], ["Pt", "1a", 0, 0, 0], ["Al", "1d", 0.5, 0.5, 0.5], ["Al", "2h", 0.5, 0.5, 0.1837]]}}, "notes_on_the_results": {"notes": ["Another structure of this formula, one from Alexandria in space group P-3m1, lies 15 meV per atom below the crystal. That structure has a formation energy of −0.788 eV per atom and 12.7 Å³ per atom, and is listed with 12 atoms in its primitive cell. On its own mesh of k-points, that structure's gap is zero in r²SCAN.", "No lower state came from starting with parallel or opposed spins."]}, "run_times": {"relaxation_and_ground_state": ["The learned potential PET-OMat, first guess at the structure, which DFT may not use (6 atoms): 8 s on 4 vCPUs (Intel Xeon).", "Our DFT code, r²SCAN single point, 12 runs: from 4 s (6 atoms, 432 k-points, light settings) to 15 s (12 atoms, 200 k-points, spin-polarised, light settings) on 4 vCPUs, summing to 1.7 min.", "Our DFT code, r²SCAN relaxation (6 atoms, 486 k-points, 7 steps): 18 s on 4 vCPUs (Intel Xeon Platinum 8175M).", "Our DFT code, r²SCAN single point with band energies (6 atoms, 588 k-points, bands at 256 k-points): 10 s on 4 vCPUs (Intel Xeon 6975P-C).", "Our DFT code, r²SCAN single point with density of states (6 atoms, 288 k-points, 2,304-point k-mesh for the density of states): 8 s on 4 vCPUs (AMD EPYC 9R45).", "Our DFT code, r²SCAN+SOC single point with density of states (6 atoms, 288 k-points, 2,304-point k-mesh for the density of states): 28 s on 4 vCPUs (Intel Xeon 6975P-C).", "Together these used 12 vCPU-minutes."]}}